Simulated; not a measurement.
{"formula": "Mn3Ni9Ga4", "space_group": "P4/mmm", "property": "plasma frequency and Fermi velocity", "method": {"name": "r²SCAN", "program": "The DFT code and BoltzTraP2 26.3.1", "known_error": "In our tests on 28 metals, its plasma frequencies missed the measured ones by 13% in the median and were mostly too high, most of all in the magnets Fe and FeSn, at 1.7 and 2.6 times the measured."}, "notes": ["BoltzTraP2 interpolated the bands from 13320 irreducible k-points. The sums over the Fermi surface are at 300 K, without spin–orbit coupling. The plasma frequency is Drude's, unscreened. All electrons are taken to have one mean free path λ, which isn't calculated. Correlations that make electrons heavier are left out.", "These are the figures of the magnetic order that is given, and can change much with that order.", "The remaining notes are on the crystal's structure and ground state.", "r²SCAN can give a metal moments that are too large, or that the real one lacks, and can choose the wrong order."], "structure": {"cell": {"a": 5.39, "c": 6.478}, "sites": [["Mn", "1a", 0, 0, 0], ["Mn", "2e", 0, 0.5, 0.5], ["Ni", "1c", 0.5, 0.5, 0], ["Ni", "8r", 0.2544, 0.2544, 0.2476], ["Ga", "1b", 0, 0, 0.5], ["Ga", "1d", 0.5, 0.5, 0.5], ["Ga", "2f", 0, 0.5, 0]], "relaxed_in": "r²SCAN", "starting_structure": "a calculated one from the Materials Project"}, "values": {"plasma_frequency_eV": 5.65, "rms_fermi_velocity_1e5_m_per_s": 6.07, "resistivity_times_mean_free_path_1e-16_ohm_m2": 11.2, "lowest_plasma_frequency_eV": 5.4, "highest_plasma_frequency_eV": 6.13, "resistivity_times_mean_free_path_along_best_axis_1e-16_ohm_m2": 9.03, "resistivity_times_mean_free_path_along_worst_axis_1e-16_ohm_m2": 12.8, "spin_polarisation_of_current_percent": 80}, "ground_state": {"method": "r²SCAN", "program": "dft", "energy_above_hull_meV_per_atom": 7, "magnetic_order": "ferromagnetic"}, "notes_on_the_results": {"notes": ["The plasma frequency is 5.40 eV in the ab plane and 6.13 along c, with a root mean square of 5.65.", "The resistivity times λ is 12.8 × 10⁻¹⁶ Ω m² in the ab plane and 9.03 along c, with a harmonic mean of 11.2.", "The mean plasma frequency is 5.36 eV for the majority spin and 1.80 eV for the minority spin, which add in squares. In these sums the two spins have 0.18 and 0.21 states per eV and atom, with root-mean-square velocities of 8.38 and 2.66 × 10⁵ m/s. With one relaxation time, the current's spin polarisation is 80%, in favour of the majority spin."]}, "run_times": {"this_property": ["r²SCAN single point with band energies, 83 runs (16 atoms, 490 k-points, spin-polarised): from 15 s (bands at 48 k-points) to 2.5 min (bands at 310 k-points) on 16 vCPUs, summing to 91 min.", "BoltzTraP2, band interpolation and Boltzmann transport, 5 runs (16 atoms, 20 bands): from 15 s (48 irreducible k-points) to 39 s (1,781 irreducible k-points) on 4 vCPUs (Intel Xeon), summing to 1.9 min.", "BoltzTraP2, band interpolation and Boltzmann transport, 2 runs (16 atoms, 20 bands): 2.3 min (4,860 irreducible k-points) and 17 min (13,320 irreducible k-points) on 32 vCPUs.", "Together these used 35 vCPU-hours."]}}